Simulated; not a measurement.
{"material": "PbI₂ on MoTe₂", "family": "stacked monolayers of unlike semiconductors", "design": {"first": "MoTe2", "second": "PbI2"}, "what": "The band offsets of one monolayer on another. The barrier for an electron is the second sheet's conduction edge less the first's, and for a hole the first's valence edge less the second's. Where a sheet's two faces are of different elements, the one named last faces the other sheet. A polar sheet's free structure may be given either way up. No sheet's stability was tested. Structures are Cartesian, in Å.", "method": "The programs are VASP 6.6.1 (our patched build r9) and our DFT code, both without spin polarisation. Each free sheet is relaxed in r²SCAN+rVV10 in VASP, within its structure type, after a rough relaxation in PBEsol. Its band edges against the vacuum are from HSE06 in VASP, plus a shift by spin–orbit coupling. Its r²SCAN edges, which are given for comparison, are also VASP's, without the coupling. For MoTe₂, the spin–orbit shift is from r²SCAN in VASP. For PbI₂, the spin–orbit shift is the difference between HSE06's bands with and without the coupling, in our DFT code. That sheet's bands are then interpolated onto a finer k-mesh, with the help of r²SCAN's bands with the coupling, also from our DFT code. A slightly strained common cell gives the spacing, the binding and the dipole that joining makes, which is added to the offsets. The stack is relaxed in r²SCAN+rVV10 in VASP, with no dipole correction. Its binding and dipole are from single points in r²SCAN+rVV10 in our DFT code, with a dipole correction and without spin–orbit coupling. The common cell stands for a twisted or incommensurate stack, on which the spacing and binding depend. The sheets' mixing of states and screening of each other are left out, as are excitons, and an alloy is one ordered cell. The check against measurements used only VASP, with spin–orbit shifts from r²SCAN, so the steps in our DFT code are untested against measurement.", "check_against_measurements": {"summary": "No barrier for electrons was scored against a measurement in this family. Five between dichalcogenides of Mo, W or Pt were missed by 0.07 eV on average (Baranowski 2017, Li 2021, Catanzaro 2023, Zhao 2024, Zhang 2025). The one that was found for another sheet, from MoS₂ into BN, is converted from two measurements for holes that disagree (Xing 2020, Huberich 2026), and the calculation is 1.3 eV under their mean. The barrier for holes failed its check, mostly through doubtful measurements that it missed by up to 2.8 eV, as from WSe₂ into SnS₂ (Zribi 2019). It was 0.4 to 0.5 eV too small into BN from three dichalcogenides (Ulstrup 2019, Sushko 2020, Magorrian 2022), and 0.4 too large from MoSe₂ into PbI₂ (Xiao 2020). From WS₂ into GaS it is 0.97 eV, against 0.58 for stoichiometric GaS and 0.92 for a sulphur-poor film (Lu 2021). The least change below is a guess from those misses. No binding energy was checked.", "properties": {"barrier for electrons": {"bar": "unchecked", "least_change_taken_as_resolved": "0.6 eV"}}, "failed": {"barrier for holes": "an error in a change of 1.12 eV, against a bar of 0.35 and 1.07 for predicting no change, mostly through three doubtful measurements among nine"}}, "first": {"name": "MoTe2", "formula": "MoTe2", "structure_type": "trigonal prisms, like MoS₂", "edges_against_the_facing_vacuum_eV": {"r2SCAN": {"valence": -5.036, "conduction": -3.867}, "HSE06": {"valence": -5.216, "conduction": -3.713}, "HSE06_with_spin_orbit_shift": {"valence": -5.084, "conduction": -3.716}}, "edges_in_this_cell's_zone": ["K", "K"], "gap_eV": 1.367, "least_direct_gap_eV": 1.367, "vacuum_rise_from_far_to_facing_side_eV": 0.0, "before_relaxing": {"symbols": ["Te", "Mo", "Te"], "cell": [[3.5894, 0.0, 0.0], [-1.7947, 3.108512, 0.0], [0.0, 0.0, 17.58497]], "positions": [[0.0, 2.072341, 7.0], [0.0, 0.0, 8.792485], [0.0, 2.072341, 10.58497]]}, "relaxed": {"symbols": ["Te", "Mo", "Te"], "cell": [[3.542262, 0.0, 0.0], [-1.771131, 3.067689, 0.0], [0.0, 0.0, 17.591053]], "positions": [[-0.0, 2.045126, 7.0], [-0.0, 0.0, 8.795526], [-0.0, 2.045126, 10.591053]]}}, "second": {"name": "PbI2", "formula": "PbI2", "structure_type": "octahedra, like CdI₂", "edges_against_the_facing_vacuum_eV": {"r2SCAN": {"valence": -6.648, "conduction": -3.652}, "HSE06": {"valence": -6.923, "conduction": -3.611}, "HSE06_with_spin_orbit_shift": {"valence": -6.747, "conduction": -4.297}}, "edges_in_this_cell's_zone": ["0.29 Å⁻¹ from Γ", "Γ"], "gap_eV": 2.45, "least_direct_gap_eV": 2.702, "vacuum_rise_from_far_to_facing_side_eV": 0.0, "before_relaxing": {"symbols": ["I", "Pb", "I"], "cell": [[4.4902, 0.0, 0.0], [-2.2451, 3.888627, 0.0], [0.0, 0.0, 17.543427]], "positions": [[0.0, 2.592418, 7.0], [0.0, 0.0, 8.771713], [2.2451, 1.296209, 10.543427]]}, "relaxed": {"symbols": ["I", "Pb", "I"], "cell": [[4.564774, 0.0, 0.0], [-2.282387, 3.95321, 0.0], [0.0, 0.0, 17.767776]], "positions": [[-0.0, 2.635473, 7.0], [-0.0, 0.0, 8.883888], [2.282387, 1.317737, 10.767776]]}}, "alignment": "type II, with electrons in PbI₂ and holes in MoTe₂, 0.75 eV apart", "barriers_from_first_into_second_eV": {"electron": -0.613, "hole": 1.695}, "stack": {"principal_strains": [[-0.0128, -0.0128], [0.0134, 0.0134]], "spacing_A": 3.87, "rigid_binding_meV_per_A2": 11.56, "rise_of_second_sheet_by_the_dipole_eV": -0.032, "before_relaxing": {"symbols": ["Te", "Mo", "Te", "Te", "Mo", "Te", "Te", "Mo", "Te", "Te", "Mo", "Te", "Te", "Mo", "Te", "Te", "Mo", "Te", "Te", "Mo", "Te", "I", "Pb", "I", "I", "Pb", "I", "I", "Pb", "I", "I", "Pb", "I"], "cell": [[9.25154, 0.0, 0.0], [-4.62577, 8.012069, 0.0], [0.0, 0.0, 24.985829]], "positions": [[3.964946, 0.763054, 7.0], [5.947419, 1.144581, 8.795526], [3.964946, 0.763054, 10.591053], [3.304122, 4.196798, 7.0], [5.286594, 4.578325, 8.795526], [3.304122, 4.196798, 10.591053], [0.660824, 1.907635, 7.0], [2.643297, 2.289162, 8.795526], [0.660824, 1.907635, 10.591053], [2.643297, 7.630542, 7.0], [0.0, 0.0, 8.795526], [2.643297, 7.630542, 10.591053], [0.0, 5.341379, 7.0], [1.982473, 5.722906, 8.795526], [0.0, 5.341379, 10.591053], [6.608243, 3.052217, 7.0], [-0.660824, 3.433744, 8.795526], [6.608243, 3.052217, 10.591053], [-3.304121, 6.48596, 7.0], [-1.321648, 6.867487, 8.795526], [-3.304121, 6.48596, 10.591053], [0.31, 2.84069, 17.985829], [-2.002885, 4.176034, 16.101941], [7.248655, 1.505345, 14.218053], [4.93577, 2.84069, 17.985829], [2.622885, 4.176034, 16.101941], [2.622885, 1.505345, 14.218053], [-2.002885, 6.846724, 17.985829], [0.31, 0.17, 16.101941], [4.93577, 5.511379, 14.218053], [2.622885, 6.846724, 17.985829], [4.93577, 0.17, 16.101941], [0.31, 5.511379, 14.218053]]}, "relaxed": {"symbols": ["Te", "Mo", "Te", "Te", "Mo", "Te", "Te", "Mo", "Te", "Te", "Mo", "Te", "Te", "Mo", "Te", "Te", "Mo", "Te", "Te", "Mo", "Te", "I", "Pb", "I", "I", "Pb", "I", "I", "Pb", "I", "I", "Pb", "I"], "cell": [[9.25154, 0.0, 0.0], [-4.62577, 8.012069, 0.0], [0.0, 0.0, 25.213654]], "positions": [[3.966419, 0.767266, 7.003329], [5.949731, 1.14457, 8.818579], [3.970637, 0.758849, 10.630266], [3.304706, 4.194358, 7.005166], [5.284584, 4.579829, 8.819052], [3.30122, 4.196035, 10.637554], [0.662925, 1.905957, 7.003849], [2.642898, 2.28879, 8.821447], [0.656873, 1.908506, 10.635172], [2.643772, 7.631542, 7.003781], [-0.000978, 0.001308, 8.817831], [2.643483, 7.625655, 10.63425], [0.000895, 5.340086, 7.0], [1.986522, 5.722048, 8.813472], [-0.004306, 5.339391, 10.607948], [6.604923, 3.052412, 7.003503], [-0.663677, 3.428304, 8.811146], [6.60665, 3.057298, 10.631963], [-3.307437, 6.486052, 7.002307], [-1.32282, 6.871486, 8.807719], [-3.298279, 6.491985, 10.627063], [0.30911, 2.838813, 18.212833], [-2.004409, 4.173871, 16.358901], [7.250505, 1.504216, 14.491855], [4.938233, 2.841302, 18.213654], [2.624693, 4.175972, 16.357783], [2.618843, 1.5087, 14.492879], [-2.001978, 6.847477, 18.212247], [0.309382, 0.171301, 16.355775], [4.930445, 5.504894, 14.494762], [2.624331, 6.847865, 18.212959], [4.936469, 0.170046, 16.358321], [0.316422, 5.515536, 14.517542]]}}, "run_times": ["HSE06 bands of a free sheet in our DFT code, on 12×12 k-points (3 atoms): 80 s on 16 vCPUs (Intel Xeon).", "HSE06 bands of a free sheet with spin–orbit coupling in our DFT code, on 12×12 k-points (3 atoms): 552 s on 16 vCPUs (Intel Xeon).", "r²SCAN bands of a free sheet with spin–orbit coupling in our DFT code, on 24×24 k-points (3 atoms): 36 s on 16 vCPUs (Intel Xeon).", "single point in r²SCAN+rVV10, in our DFT code, 3 runs (12 to 33 atoms): 16 to 73 s each on 8 vCPUs (AMD EPYC, Intel Xeon)."]}